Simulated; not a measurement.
{"formula": "CaIrPt", "space_group": "Imma", "property": "orbital make-up of the electronic states", "method": {"name": "r²SCAN, with Löwdin's projections of the states", "program": "our DFT code", "known_error": "In our tests on 61 crystals, our DFT code and VASP agreed within 0.05 eV on a centre and 1 point on a share nine times in ten, but another choice of orbitals often changes a share by 10 to 60% of itself, and typically moves a centre by 0.1 eV, or by 0.3 for an early metal's d and 0.7 for a metal's p."}, "notes": ["Our DFT code projects the states on free atoms' orbitals, made orthogonal by Löwdin's method, and our own script averages over energy, so counts and shares are approximate.", "A shell's centre is the mean energy of the middle 80% of its filled states, over all its element's atoms, and its marks are the means around their 10% and 90% points. Its count includes its share of the bonds, so a formally empty shell has one too.", "Energies are from the Fermi level, and states are counted down to −12 eV. A shell may have gaps between its marks, so its centre is a mean and needn't be a level. Weight in a distant band can pull a mark far out, and the centre too.", "Densities of states are of both spins, and are converged to about 5%, except beside narrow peaks and in dips. Those at the Fermi level are averaged over about 0.1 eV, so beside a steep edge they take in its tail.", "The rest of the states lies in shells that aren't named, such as most elements' outer s, or in no orbital, as between the atoms. Most metals' empty p shells aren't projected on, so their neighbours' counts and shares take in part of that weight.", "The empty d shell of Ca is projected on for the shares, and not for the counts.", "The d shell of Ca is wide enough to take in part of the neighbours' states, so its weight at the Fermi level can be too high.", "These states are calculated without spin–orbit coupling, which would split Ir 5d and Pt 5d."], "caution": "The crystal's structure or ground state is in some doubt; see the notes after the results.", "values": {"filled_shells": {"Ir 5d": {"electrons_per_atom": 8.2, "centre_eV": -2.65, "lower_mark_eV": -5.2, "upper_mark_eV": -0.7}, "Pt 5d": {"electrons_per_atom": 9.1, "centre_eV": -3.61, "lower_mark_eV": -5.5, "upper_mark_eV": -1.4}}, "states_at_the_fermi_level_per_eV_per_atom": 0.5, "mean_states_per_eV_per_atom_in_ranges_from_the_fermi_level": {"−1.5 to 0 eV": 0.85, "−0.3 to 0 eV": 0.53, "0 to 0.3 eV": 0.49, "0 to 1.5 eV": 0.52}, "shares_at_the_fermi_level_percent": {"Ir 5d": 61, "Pt 5d": 23, "Ca 3d": 6, "the rest": 10}, "states_at_the_fermi_level_per_eV_per_atom_of_its_element": {"Ca 3d": 0.093, "Ir 5d": 0.9, "Pt 5d": 0.34}}, "structure": {"cell": {"a": 5.264, "b": 5.384, "c": 7.692}, "sites": [["Ca", "4e", 0, 0.25, 0.6221], ["Ir", "4c", 0.25, 0.25, 0.25], ["Pt", "4a", 0, 0, 0]], "relaxed_in": "r²SCAN", "starting_structure": "a calculated one from the Alexandria database"}, "ground_state": {"method": "r²SCAN", "program": "our DFT code", "energy_above_hull_meV_per_atom": 10, "magnetic_order": "ferromagnetic", "kind_of_order_is_decided_in_this_method": false}, "notes_on_the_results": {"notes": ["Within 1.5 eV of the Fermi level the density of states, per eV and atom and averaged over about 0.1 eV, is highest (1.25) at −1.05 eV. Within 1.5 eV of the Fermi level it is lowest (0.34) at +1.25 eV.", "The remaining notes are on the crystal's structure and ground state.", "The magnetic order is undecided, since the lowest states are too close to rank with confidence. DFT often gives a metal weak moments that the real one lacks, so this one's may not be real.", "The moments vanish in a run with spin–orbit coupling, so the magnetic order that is given may exist only without it."]}, "run_times": {"this_property": ["Our DFT code, r²SCAN single point with density of states, 2 runs (6 atoms, 10×10×10 k-mesh, 18×18×18 k-mesh for the density of states, spin-polarised): 72 to 75 s each on 16 vCPUs (AMD EPYC).", "Of these, the runs added for the analysis of the shells (methods run: r²SCAN) used 19 vCPU-minutes.", "Of these, the runs added for the analysis of the Fermi level (methods run: r²SCAN) used 20 vCPU-minutes.", "A calculation may also rest on runs that weren't added for it."]}}